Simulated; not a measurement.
{"formula": "BaCuO2", "space_group": "P4/mmm", "property": "Bader charges", "method": {"name": "r²SCAN, with Bader's analysis of the density", "program": "our DFT code", "known_error": "In our tests on over 100 crystals, our DFT code's and VASP's mean charges of an element differed by 0.01 e in the median, and by about 0.3 e at most, in perchlorates, where our DFT code's match a calculation with all the electrons."}, "notes": ["A Bader charge is not an oxidation state: in a salt it's usually smaller, and in an alloy it also counts how the atoms share the space.", "Our own script averages the atoms' charges, and gives any maximum of the density on a bond between two like atoms of a non-metal or metalloid to those atoms.", "Electrons between the atoms, as in an electride, count as an atom's unless the density has a maximum there.", "The remaining notes are on the crystal's structure and ground state.", "Without a U, r²SCAN can turn an insulating oxide or halide with moments into a metal.", "r²SCAN can give a metal moments that are too large, or that the real one lacks, and can choose the wrong order."], "values": {"mean_charges_e": {"Ba": 1.52, "Cu": 0.98, "O": -1.25}, "mean_basin_volumes_Å3": {"Ba": 22.2, "Cu": 12.8, "O": 12.7}}, "structure": {"cell": {"a": 3.967, "c": 3.83}, "sites": [["Ba", "1a", 0, 0, 0], ["Cu", "1d", 0.5, 0.5, 0.5], ["O", "2e", 0, 0.5, 0.5]], "relaxed_in": "r²SCAN", "starting_structure": "a calculated one from the Alexandria database"}, "ground_state": {"method": "r²SCAN", "program": "our DFT code", "energy_above_hull_meV_per_atom": 66, "magnetic_order": "antiferromagnetic"}, "notes_on_the_results": {"notes": ["The remaining notes are on the crystal's structure and ground state.", "The crystal lies 66 meV per atom above another structure of this formula, one from the Materials Project in space group Cmcm."]}, "run_times": {"this_property": ["Our DFT code, r²SCAN single point with Bader charges (8 atoms, 12×12×12 k-mesh, spin-polarised): 23 s on 16 vCPUs (AMD EPYC)."]}}